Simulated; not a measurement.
{"formula": "ZrIrSi2", "space_group": "Cmcm", "property": "relaxed structure and formation energy", "method": {"name": "r²SCAN", "program": "dft", "known_error": "On alloys and other crystals with few anions or none in our tests, it missed measured formation enthalpies by 0.05 eV per atom and volumes by 1.5% on average. Its competing phases and elements may have used any of our builds. Put on one zero, their energies agreed within 0.13 meV per atom in nine of ten, but about one magnetic run in fifty ended in another state."}, "notes": ["A learned potential took the relaxation's first steps, and DFT finished it. No distortion of lower symmetry was looked for, except any that an order of spins or orbitals brings, so the crystal may be unstable against one.", "The values with spin–orbit coupling rest on a further run, with no atom moved. All the others leave it out.", "The hull is built from a list of measured and predicted phases of these elements, in the same method. Most of those were relaxed by a learned potential and then loosely by DFT, which in a few left the potential's cell as it was.", "In our tests the cohesive energies of 22 transition metals missed by 0.4 eV per atom on average, and a compound carries its elements' errors in proportion.", "The states at the Fermi level are averaged over about 0.1 eV.", "A label such as Si1 counts that element's sites, in the structure's order.", "The formation energy is relative to ω-Zr (lower in r²SCAN than its usual form), fcc Ir and diamond Si.", "Our list of phases has no other structure of this formula, so none was compared."], "structure": {"cell": {"a": 3.676, "b": 17.741, "c": 3.966}, "sites": [["Zr", "4c", 0, 0.0852, 0.25], ["Ir", "4c", 0, 0.3319, 0.25], ["Si", "4c", 0, 0.4637, 0.25], ["Si", "4c", 0, 0.7454, 0.25]], "relaxed_in": "r²SCAN", "before_relaxation": {"source": "a calculated one from the Alexandria database", "space_group": "Cmcm", "cell": {"a": 3.64, "b": 17.862, "c": 4.029}, "sites": [["Zr", "4c", 0, 0.085, 0.25], ["Ir", "4c", 0, 0.3324, 0.25], ["Si", "4c", 0, 0.4647, 0.25], ["Si", "4c", 0, 0.7434, 0.25]]}}, "values": {"formation_energy_eV_per_atom": -0.849, "energy_above_hull_meV_per_atom": 72, "cohesive_energy_eV_per_atom": 6.39, "band_gap_eV": 0.0, "states_at_fermi_level_per_eV_per_atom": 0.56, "unenhanced_sommerfeld_coefficient_mJ_per_K2_per_mol_of_atoms": 1.31, "density_g_per_cm3": 8.72, "volume_Å3_per_atom": 16.17, "magnetic_order": "none", "formation_energy_with_spin_orbit_eV_per_atom": -0.844, "band_gap_with_spin_orbit_eV": 0.0, "states_at_fermi_level_with_spin_orbit_per_eV_per_atom": 0.52, "dimensions_of_bonding": 3, "is_polar": false, "nearest_neighbours_Å": {"Ir–Si": 2.34, "Zr–Si": 2.83}, "neighbours": {"Zr": "10 Si (6 at 2.83 to 2.84 and 4 at 3.38 to 3.60 Å), 4 Ir at 3.08 Å and 4 Zr (2 at 3.61 and 2 at 3.68 Å)", "Ir": "5 Si (1 at 2.34, 2 at 2.39 and 2 at 2.41 Å) and 4 Zr at 3.08 Å", "Si1": "1 Ir at 2.34 Å, 2 Si at 2.36 Å and 6 Zr (2 at 2.83 and 4 at 2.84 Å)", "Si2": "4 Ir (2 at 2.39 and 2 at 2.41 Å), 4 Si at 2.71 Å and 2 Zr at 3.38 Å"}, "shortest_distances_of_other_pairs_Å": {"Ir–Ir": 3.68}, "lowest_mixture_of_other_formulas": [{"formula": "Ir3Si5", "space_group": "P2_1/c", "share_of_atoms": 0.4, "formation_energy_eV_per_atom": -0.666, "structure_is_from": "the Materials Project"}, {"formula": "ZrSi", "space_group": "Cmcm", "share_of_atoms": 0.3, "formation_energy_eV_per_atom": -0.98, "structure_is_from": "the Materials Project"}, {"formula": "ZrIrSi", "space_group": "Pnma", "share_of_atoms": 0.3, "formation_energy_eV_per_atom": -1.2, "structure_is_from": "the Materials Project"}], "energy_above_that_mixture_meV_per_atom": 72}, "notes_on_the_results": {"notes": ["No lower state came from starting with parallel or opposed spins."]}, "run_times": {"relaxation_and_ground_state": ["The learned potential PET-MAD, first guess at the structure, which DFT may not use (8 atoms): 15 s on 4 vCPUs (Intel Xeon).", "r²SCAN single point, 7 runs (8 atoms): from 9 s (240 k-points, light settings) to 24 s (720 k-points) on 4 vCPUs, summing to 1.8 min.", "r²SCAN single point, 4 runs (16 atoms, 120 k-points, spin-polarised, light settings): 7 to 13 s each on 16 vCPUs (AMD EPYC), summing to 41 s.", "r²SCAN relaxation, 2 runs (8 atoms): 10 s (384 k-points, 8 steps) and 14 s (720 k-points, 6 steps) on 16 vCPUs (AMD EPYC).", "r²SCAN single point with band energies (8 atoms, 384 k-points, bands at 292 k-points): 7 s on 16 vCPUs (AMD EPYC).", "r²SCAN single point with density of states (8 atoms, 216 k-points, 1,728-point k-mesh for the density of states): 5 s on 16 vCPUs (AMD EPYC).", "r²SCAN+SOC single point with density of states (8 atoms, 216 k-points, 1,728-point k-mesh for the density of states): 21 s on 16 vCPUs (AMD EPYC).", "Together these used 34 vCPU-minutes."]}}